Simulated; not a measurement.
{"formula": "Ni2Al2Se5", "space_group": "P-3m1", "property": "effective masses", "method": {"name": "r²SCAN+rVV10 without spin–orbit coupling or phonons, as the bare bands' conductivity masses, averaged over each edge's carriers at 300 K", "program": "The DFT code and BoltzTraP2 26.3.1", "known_error": "We have no test on magnets, whose masses depend strongly on the functional."}, "notes": ["A carrier's mass is the harmonic mean over directions.", "The distance to the next band is the least at one k-point, among the states within 0.1 eV of the edge.", "Spin–orbit coupling splits a degenerate valence top, and can make the holes' density-of-states mass lighter.", "The moments are held in their order, which a real crystal may have lost at 300 K. Another order, even of nearly the same energy, can halve or double a heavy mass.", "Values are capped at 50 mₑ. A heavier mass is only rough, and the interpolation's noise can make it far too light.", "Coordinates of k are in the reciprocal axes of the conventional cell.", "The remaining notes are on the crystal's structure and ground state.", "r²SCAN's large moments can open a gap in a chalcogenide or pnictide of Fe, Co or Ni that is really a metal, as FeSe is, though a real gap may also be over twice as wide.", "r²SCAN+rVV10 can choose the wrong magnetic order, or give one to a crystal that really has none."], "caution": "Some of these results are doubtful; see the notes after them.", "values": {"electron_mass_mₑ": 1.8, "electron_masses_by_direction_mₑ": {"in the ab plane": 1.2, "along c": 35}, "electron_density_of_states_mass_mₑ": 6.7, "effective_density_of_conduction_states_at_300_K_per_cm3": 4.4e+20, "conduction_bottom_at": "near k = (0.29, 0.29, 0)", "distance_to_the_next_conduction_band_of_its_spin_eV": 0.27, "hole_mass_mₑ": 1.3, "hole_masses_by_direction_mₑ": {"in the ab plane": 0.84, "along c": "over 50"}, "hole_density_of_states_mass_mₑ": 3.0, "effective_density_of_valence_states_at_300_K_per_cm3": 1.3e+20, "valence_top_at": "A", "distance_to_the_next_valence_band_of_its_spin_eV": 0.0}, "structure": {"cell": {"a": 3.743, "c": 15.539}, "sites": [["Ni", "2d", "1/3", "2/3", 0.0943], ["Al", "2d", "1/3", "2/3", 0.6805], ["Se", "1a", 0, 0, 0], ["Se", "2d", "1/3", "2/3", 0.3914], ["Se", "2d", "1/3", "2/3", 0.8292]], "relaxed_in": "r²SCAN+rVV10", "starting_structure": "a calculated one from the Alexandria database"}, "ground_state": {"method": "r²SCAN+rVV10", "program": "dft", "energy_above_hull_meV_per_atom": 23, "magnetic_order": "antiferromagnetic"}, "notes_on_the_results": {"notes": ["Holes, whose edge lies at A: 0.84 mₑ in the ab plane and 3200 along c, with a harmonic mean of 1.25. Their density-of-states mass, with all bands and valleys, is 2.96 mₑ. Two bands of one spin meet at the edge, to within 5 meV.", "HSE06 puts the conduction bottom at L, so the electrons' masses may differ from these.", "The gap of these bands, 0.66 eV, is well under HSE06's, 1.75, but HSE06 can overstate the gaps of such compounds, so either may be the nearer."]}, "run_times": {"this_property": ["r²SCAN+rVV10 single point with band energies, 7 runs (9 atoms, 300 k-points, spin-polarised): from 13 s (bands at 2 k-points) to 48 s (bands at 320 k-points) on 16 vCPUs (AMD EPYC), summing to 3.3 min.", "BoltzTraP2, band interpolation and Boltzmann transport (9 atoms, 8 bands, 567 irreducible k-points): 25 s on 4 vCPUs (AMD EPYC).", "Together these used 55 vCPU-minutes."]}}